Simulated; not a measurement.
{"subject": "InSb with B on 3.12% of the In sites (4.5×10²⁰ cm⁻³)", "series": ["Dopants on 3.12% of the In sites of InSb (4.5×10²⁰ cm⁻³)", "B on In in InSb"], "host": {"name": "InSb", "space_group": "F-43m", "conventional_vectors_ang": {"a": [6.521, 0.0, 0.0], "b": [0.0, 6.521, 0.0], "c": [0.0, 0.0, 6.521]}, "about": "Its lattice was relaxed beforehand in our DFT code, with r²SCAN+rVV10.", "conduction_edge_at": "Γ", "valence_edge_at": "Γ"}, "cell": {"about": "One neutral dopant in a periodic cell with the undoped lattice, so the dopants form an ordered array, all of them substitutional, with no pairs, clusters or compensating defects. It doesn't show whether so much can be dissolved, or how much of it would be active in a real sample. In particular, one neutral dopant can't form a negative DX centre by taking another's electron.", "formula": "In31Sb32B", "nearest_dopants_apart_ang": 13.0, "vectors_ang": [[13.041, 0.0, 0.0], [0.0, 13.041, 0.0], [0.0, 0.0, 13.041]]}, "structure": {"method": "r²SCAN in VASP 6.6.1 (our patched build), on a k-mesh of 3×3×3, through Γ, with our own optimiser. PBEsol first relaxed 6 starts with no symmetry in a cell of 64 atoms: the dopant on its site, with its neighbours moved out or in, with a bond broken in either of two ways, and shaken. r²SCAN then relaxed the lowest few there, each with the symmetry that it nearly had, and the best once more with no symmetry and a bond stretched. A form with less symmetry is taken only if it's lower by about 0.03 eV. In r²SCAN, a dopant whose valence differs from the replaced atom's began with a moment, and unless one is given lost it, or was lower without it. A hybrid's own relaxation, which wasn't run, might trap a carrier that this leaves free.", "site": "In site, beside 4 Sb", "point_group": "-43m", "keeps_the_site's_symmetry": true, "dopant's_move_ang": 0.0, "bonds_ang": ["Sb 2.385", "Sb 2.385", "Sb 2.385", "Sb 2.385"], "the_replaced_atom's_bonds_ang": ["Sb 2.824", "Sb 2.824", "Sb 2.824", "Sb 2.824"], "atoms_near_the_dopant_ang": ["B 0.000 0.000 0.000", "Sb -1.377 1.377 -1.377", "Sb -1.377 -1.377 1.377", "Sb 1.377 1.377 1.377", "Sb 1.377 -1.377 -1.377"]}, "lattice_strain": {"method": "r²SCAN in VASP 6.6.1 (our patched build): the doped cell's stress, less the undoped cell's and corrected for the plane waves' cutoff and the forces left on its atoms, over the host's stiffness. This is the strain that would free the cell, to first order, averaged over the dopant's orientations. It includes the free carriers' own effect. The bands below are at the undoped lattice, and the gap's further change is the undoped host's under this strain, in r²SCAN.", "known_error": "Against measured lattices, for 17 dopants in Si, Ge, diamond, GaAs, GaSb and two oxides, the median error in the strain over the dopants' density was 0.25 Å³, or 9%, with every sign right, which passed our check. In those oxides, Nb's in SrTiO₃ was 1% too large, and Sn's in In₂O₃ 37% too small. It has no layered host.", "mean_linear_strain_percent": -0.607, "linear_strain_over_the_dopants'_density_ang3": -13.45, "gap's_further_change_eV": 0.111}, "bands": {"method": "Each method is a self-consistent run in VASP 6.6.1 (our patched build) on the structure above, with a Gaussian smearing of 0.08 eV and no spin–orbit coupling. Our own script unfolds its orbitals by projecting them on the host's Bloch states. A doped cell's band edge is where most of the weight of the host's edge state has gone, so the dopant's own states may lie in the gap beyond it. Where the dopant splits degenerate states, an edge or valley is the mean of those that fold onto one k-point of the cell. Changes are from the same cell with no dopant, and an edge's own shift is against the mean potential at the cores of the host's atoms beyond the dopant's neighbours. A share on an atom is that of the weight within all the atoms' spheres. Carriers count as free where over half of their orbital (or 35%, if that gives a whole number of them) lies on the host's few states nearest the edge, or nearly all on its nearest dozen, and the edge itself holds some. Two filled orbitals that share one such state evenly count as one. The plane waves reach 330 eV, with the PAW files B_GW, In_d_GW and Sb_GW. The array folds host states near the conduction edge onto each other, and the dopant's self-consistent potential mixes them. The scattering potential is the root-mean-square matrix element between those that first become nearly level, about 0.74 eV from the edge and 0.83 Å⁻¹ apart, times the cell's volume. Where a second band is nearly level at the same wavevector, the mean includes the element with it too, which may be zero by symmetry. In the Born approximation the rate of scattering between them goes as its square. It isn't a mobility, and says nothing of scattering between other states. It's left out where the dopant mixes them strongly with further levels.", "known_error": "For 11 isovalent dopants in tetrahedral hosts and In₂O₃, HSE06's change of gap, with the lattice free, always had the measured sign, and a median error of 0.02 eV, or 18% (15 to 34% in the meta-GGAs). It missed our check on the differences between one host's dopants. In our tests on F in ZnO and Al in Si, a cutoff of 620 eV with finer grids moved the meta-GGAs' change of gap, Fermi level and mass by at most 1%. For Al in 54 atoms of Si, a finer k-mesh moved HSE06's by 3%, 1% and under 1%. The array's shape matters. For 147 dopants in two shapes of cell, scaled to one concentration, r²SCAN's change of gap differed by a median of 0.012 eV (28% of it), and for one in ten by over 0.04 eV, or more than its own size. ", "HSE06, a screened hybrid": {"k_mesh": "2×2×2, shifted off Γ", "spin": "It was run without spin.", "outcome": "It gives no free carriers.", "undoped_gap_eV": 0.317, "gap_change_eV": -0.15, "conduction_edge": {"shift_eV": -0.154, "weight_kept_percent": 91, "on_the_dopant_percent": 2.7}, "valence_edge": {"shift_eV": -0.004, "weight_kept_percent": 96, "on_the_dopant_percent": 0.3}, "gap_between_the_cell's_filled_and_empty_bands_at_the_k_points_run_eV": 0.167, "conduction_band_at_the_level_that_one_electron_for_each_dopant_would_reach": {"slope_over_the_undoped_band's": 0.98, "at_each_pair_of_k_points": [0.98, 0.98], "with_only_the_seven_nearest_put_down_to_the_array": 0.97, "with_the_array's_own_slowing": 0.95, "weight_kept_percent": 93, "on_the_dopant_percent": 3.3, "mostly_in_its_shell": "s", "on_the_replaced_atom_when_undoped_percent": 1.7}, "scattering_potential_for_electrons_eV_ang3": 230.0}, "r²SCAN, a meta-GGA": {"k_mesh": "6×6×6, shifted off Γ", "spin": "It was run without spin.", "outcome": "It adds no carriers of its own, but the cell has no gap, and so is a semimetal.", "gap_change_eV": -0.153, "conduction_edge": {"shift_eV": -0.161, "weight_kept_percent": 89, "on_the_dopant_percent": 2.9, "split_between": [{"shift_eV": -0.161, "weight_percent": 89}, {"shift_eV": 0.556, "weight_percent": 8}]}, "valence_edge": {"shift_eV": -0.008, "weight_kept_percent": 96, "on_the_dopant_percent": 0.3}, "conduction_band_at_the_level_that_one_electron_for_each_dopant_would_reach": {"slope_over_the_undoped_band's": 0.98, "at_each_pair_of_k_points": [0.98, 0.98], "with_only_the_seven_nearest_put_down_to_the_array": 0.96, "with_the_array's_own_slowing": 0.94, "weight_kept_percent": 86, "on_the_dopant_percent": 3.5, "mostly_in_its_shell": "s", "on_the_replaced_atom_when_undoped_percent": 1.7}, "scattering_potential_for_electrons_eV_ang3": 230.0, "notes": ["The conduction edge has fallen below the valence edge, so the gap is inverted."]}, "TASK, a meta-GGA made for band gaps": {"k_mesh": "6×6×6, shifted off Γ", "spin": "It was run without spin.", "outcome": "It gives no free carriers.", "gap_change_eV": -0.179, "conduction_edge": {"shift_eV": -0.185, "weight_kept_percent": 90, "on_the_dopant_percent": 3.4}, "valence_edge": {"shift_eV": -0.006, "weight_kept_percent": 97, "on_the_dopant_percent": 0.3}, "conduction_band_at_the_level_that_one_electron_for_each_dopant_would_reach": {"slope_over_the_undoped_band's": 0.96, "at_each_pair_of_k_points": [0.95, 0.97], "with_only_the_seven_nearest_put_down_to_the_array": 0.96, "with_the_array's_own_slowing": 0.96, "weight_kept_percent": 93, "on_the_dopant_percent": 3.7, "mostly_in_its_shell": "s", "on_the_replaced_atom_when_undoped_percent": 1.5}, "scattering_potential_for_electrons_eV_ang3": 250.0}, "LAK, a meta-GGA made for gaps and bonding": {"k_mesh": "6×6×6, shifted off Γ", "spin": "It was run without spin.", "outcome": "It gives no free carriers.", "gap_change_eV": -0.173, "conduction_edge": {"shift_eV": -0.18, "weight_kept_percent": 86, "on_the_dopant_percent": 3.3, "split_between": [{"shift_eV": -0.18, "weight_percent": 86}, {"shift_eV": 0.481, "weight_percent": 10}]}, "valence_edge": {"shift_eV": -0.007, "weight_kept_percent": 96, "on_the_dopant_percent": 0.3}, "conduction_band_at_the_level_that_one_electron_for_each_dopant_would_reach": {"slope_over_the_undoped_band's": 0.97, "at_each_pair_of_k_points": [0.97, 0.98], "with_only_the_seven_nearest_put_down_to_the_array": 0.96, "with_the_array's_own_slowing": 0.93, "weight_kept_percent": 87, "on_the_dopant_percent": 4.0, "mostly_in_its_shell": "s", "on_the_replaced_atom_when_undoped_percent": 1.6}, "scattering_potential_for_electrons_eV_ang3": 250.0}}, "run_times": ["PBEsol relaxation of a doped cell in VASP, 6 runs (64 atoms): 304 to 935 s each on 8 vCPUs (AMD EPYC, Intel Xeon).", "r²SCAN relaxation of a doped cell in VASP, 2 runs (64 atoms): 434 to 2,182 s each on 32 vCPUs (AMD EPYC, Intel Xeon).", "r²SCAN stress of the doped cell in VASP (64 atoms): 1,134 s on 32 vCPUs (Intel Xeon).", "r²SCAN stress of the undoped cell in VASP (64 atoms): 1,483 s on 32 vCPUs (AMD EPYC).", "r²SCAN bands of the doped cell in VASP (64 atoms): 1,129 s on 32 vCPUs (AMD EPYC).", "r²SCAN bands of the undoped cell in VASP (64 atoms): 1,337 s on 32 vCPUs (AMD EPYC).", "TASK bands of the doped cell in VASP (64 atoms): 1,794 s on 32 vCPUs (Intel Xeon).", "TASK bands of the undoped cell in VASP (64 atoms): 1,021 s on 32 vCPUs (Intel Xeon).", "LAK bands of the doped cell in VASP (64 atoms): 1,349 s on 32 vCPUs (AMD EPYC).", "LAK bands of the undoped cell in VASP (64 atoms): 1,173 s on 32 vCPUs (AMD EPYC).", "HSE06 bands of the doped cell in VASP (64 atoms): 5,053 s on 32 vCPUs (Intel Xeon).", "HSE06 bands of the undoped cell in VASP (64 atoms): 4,522 s on 32 vCPUs (Intel Xeon)."]}